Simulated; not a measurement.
{"formula": "BaSrSi4O4N4", "space_group": "P1", "property": "band gap under pressure", "method": {"name": "r²SCAN, from cells of slightly less and more volume with the shape and atoms relaxed, at 0 K", "program": "dft", "known_error": "In our tests of r²SCAN on nine mostly stiff crystals without moments, the gap's dE/d ln V was on average 1.0 eV from the measured one and its dE/dP 7 meV per GPa, though a soft crystal's error per GPa can be many times that."}, "notes": ["The remaining notes are on the crystal's structure and ground state.", "The gap in r²SCAN is typically 20 to 30% too narrow, by our tests."], "caution": "Some of these results are doubtful; see the notes after them.", "values": {"gap_slope_with_pressure_meV_per_GPa": null, "gap_slope_with_log_volume_eV": null, "least_direct_gap_slope_with_log_volume_eV": null, "hydrostatic_bulk_modulus_GPa": 91.9}, "structure": {"cell": {"a": 7.294, "b": 7.283, "c": 7.281, "alpha": 82.16, "beta": 80.98, "gamma": 81.03}, "sites": [["Ba", "1a", 0, 0, 0], ["Ba", "1a", 0.1111, 0.9918, 0.474], ["Sr", "1a", 0.1237, 0.47, 0.9653], ["Sr", "1a", 0.9845, 0.5264, 0.5078], ["Si", "1a", 0.4462, 0.6519, 0.2044], ["Si", "1a", 0.4553, 0.1535, 0.7071], ["Si", "1a", 0.4552, 0.5555, 0.606], ["Si", "1a", 0.4639, 0.0611, 0.1043], ["Si", "1a", 0.6446, 0.878, 0.4262], ["Si", "1a", 0.656, 0.3803, 0.9258], ["Si", "1a", 0.6578, 0.7761, 0.8298], ["Si", "1a", 0.661, 0.2815, 0.3327], ["O", "1a", 0.2266, 0.668, 0.1828], ["O", "1a", 0.2336, 0.1782, 0.6967], ["O", "1a", 0.2369, 0.6387, 0.6439], ["O", "1a", 0.2502, 0.1606, 0.1336], ["O", "1a", 0.8608, 0.8371, 0.3371], ["O", "1a", 0.8718, 0.3526, 0.8314], ["O", "1a", 0.8796, 0.3053, 0.3195], ["O", "1a", 0.8802, 0.7854, 0.7993], ["N", "1a", 0.493, 0.8643, 0.2671], ["N", "1a", 0.5046, 0.3628, 0.768], ["N", "1a", 0.5114, 0.4837, 0.384], ["N", "1a", 0.5216, 0.9839, 0.8848], ["N", "1a", 0.5946, 0.1, 0.4995], ["N", "1a", 0.5939, 0.5999, 1.0015], ["N", "1a", 0.601, 0.7184, 0.6216], ["N", "1a", 0.6201, 0.2155, 0.1205]], "relaxed_in": "r²SCAN", "starting_structure": "a calculated one from the Alexandria database"}, "ground_state": {"method": "r²SCAN", "program": "dft", "energy_above_hull_meV_per_atom": 2, "band_gap_eV": 4.91, "magnetic_order": "none"}, "notes_on_the_results": {"notes": ["With 2% less and more volume (steps of 0.02 in ln V), and the shape and atoms relaxed, the pressure changes by +1.81 and −1.87 GPa, which is a bulk modulus of 91.9 GPa. Each 1% of volume changes a by 0.21%, b by 0.32% and c by 0.34%, and the angles too.", "The r²SCAN gap changes by −26 meV when squeezed and by −147 meV when stretched. Those make no single slope. The squeezed side alone gives a dE/d ln V of 1.29 eV and the stretched side −7.33, and neither counts as a result.", "The least direct gap changes by −13 meV when squeezed and by −147 meV when stretched. Those make no single slope. The squeezed side alone gives a dE/d ln V of 0.64 eV and the stretched side −7.33, and neither counts as a result."]}, "run_times": {"this_property": ["r²SCAN relaxation in a fixed cell, 11 runs (28 atoms, 120 k-points): from 64 s (4 steps) to 95 s (3 steps) on 16 vCPUs (AMD EPYC), summing to 15 min.", "r²SCAN single point with band energies, 3 runs (28 atoms): from 21 s (30 k-points, bands at 44 k-points) to 33 s (36 k-points, bands at 77 k-points) on 16 vCPUs (AMD EPYC), summing to 84 s.", "Together these used 4.4 vCPU-hours."]}}